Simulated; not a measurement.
{"formula": "CaMnAs2", "space_group": "P4/nmm", "property": "magnetic ground state among collinear orders", "method": {"name": "r²SCAN", "program": "dft", "known_error": "On metals of V to Ni other than oxides and halides in our tests, it told rightly whether a magnet has a net moment or is an antiferromagnet in 82 of 96, made strong magnets' net moments 14% too large on average, and gave moments to 13 of 22 that have no magnetic order. Its competing phases and elements may have used any of our builds. Put on one zero, their energies agreed within 0.13 meV per atom in nine of ten, but about one magnetic run in fifty ended in another state."}, "notes": ["The moments are spins alone, and a site's is that within a sphere whose radius is about 0.4 of its atom's shortest bond.", "Plain r²SCAN's moments in the antiferromagnetic metals that we tested were about right where the measured ones are large, but 1 to 2 μB too high where those are about 2 μB or less. Plain r²SCAN also gives moments, small or large, to many metals that have no magnetic order."], "caution": "Some of these results are doubtful; see the notes after them.", "structure": {"origin_choice": 2, "cell": {"a": 3.975, "c": 10.65}, "sites": [["Ca", "2c", 0.25, 0.25, 0.2813], ["Mn", "2a", 0.75, 0.25, 0], ["As", "2b", 0.75, 0.25, 0.5], ["As", "2c", 0.25, 0.25, 0.8528]], "relaxed_in": "r²SCAN", "starting_structure": "a calculated one from the Alexandria database"}, "values": {"magnetic_order": "antiferromagnetic", "kind_of_order_is_decided_in_this_method": true, "net_moment_μB_per_formula_unit": 0.0, "site_moments_μB": {"Mn": [3.81, -3.81]}, "list_of_orders": [{"order": "the ground state's order (spins opposed in all of the Mn–Mn pairs at 2.83 Å, none at 4.01 Å and none at 10.72 Å)", "energy_meV_per_magnetic_atom": -492}, {"order": "spins opposed in all of the Mn–Mn pairs at 2.83 Å, none at 4.01 Å and all at 10.72 Å", "energy_meV_per_magnetic_atom": -490}, {"order": "spins opposed in half of the Mn–Mn pairs at 2.83 Å, all at 4.01 Å and all at 10.72 Å", "energy_meV_per_magnetic_atom": -375}, {"order": "spins opposed in half of the Mn–Mn pairs at 2.83 Å, all at 4.01 Å and none at 10.72 Å", "energy_meV_per_magnetic_atom": -374}, {"order": "parallel spins", "energy_meV_per_magnetic_atom": 0}]}, "ground_state": {"method": "r²SCAN", "program": "dft", "energy_above_hull_meV_per_atom": 25}, "notes_on_the_results": {"notes": ["By their coarse meshes of k-points, the list's energies can be several meV off.", "Spins are opposed in all of the Mn–Mn pairs at 2.81 Å and in none at 3.98 Å. The spins form alternating (100) layers, 2.0 Å apart.", "This is the lowest state found from nine collinear starts. The list's distances and energies, per Mn, are from rougher runs with fewer k-points, on the structure relaxed from parallel spins. With the two compared states relaxed and with the full k-points, this state lies 511 meV per Mn below parallel spins. The list leaves out further states, from −309 up."]}}